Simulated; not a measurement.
{"formula": "Mo2RuAl", "space_group": "Immm", "property": "relaxed structure and formation energy", "method": {"name": "r²SCAN", "program": "dft", "known_error": "On alloys and other crystals with few anions or none in our tests, it missed measured formation enthalpies by 0.05 eV per atom and volumes by 1.5% on average. Its competing phases and elements may have used any of our builds. Put on one zero, their energies agreed within 0.13 meV per atom in nine of ten, but about one magnetic run in fifty ended in another state."}, "notes": ["A learned potential took the relaxation's first steps, and DFT finished it. No distortion of lower symmetry was looked for, except any that an order of spins or orbitals brings, so the crystal may be unstable against one.", "The hull is built from a list of measured and predicted phases of these elements, in the same method. Most of those were relaxed by a learned potential and then loosely by DFT, which in a few left the potential's cell as it was.", "In our tests the cohesive energies of 22 transition metals missed by 0.4 eV per atom on average, and a compound carries its elements' errors in proportion.", "The states at the Fermi level are averaged over about 0.1 eV.", "The formation energy is relative to bcc Mo, hcp Ru and fcc Al.", "Our list of phases has no other structure of this formula, so none was compared."], "structure": {"cell": {"a": 3.115, "b": 4.193, "c": 8.901}, "sites": [["Mo", "4i", 0, 0, 0.2462], ["Ru", "2b", 0, 0.5, 0.5], ["Al", "2d", 0.5, 0, 0.5]], "relaxed_in": "r²SCAN", "before_relaxation": {"source": "a calculated one from the Alexandria database", "space_group": "Immm", "cell": {"a": 3.144, "b": 4.207, "c": 8.955}, "sites": [["Mo", "4i", 0, 0, 0.247], ["Ru", "2b", 0, 0.5, 0.5], ["Al", "2d", 0.5, 0, 0.5]]}}, "values": {"formation_energy_eV_per_atom": -0.317, "energy_above_hull_meV_per_atom": 65, "cohesive_energy_eV_per_atom": 5.6, "band_gap_eV": 0.0, "states_at_fermi_level_per_eV_per_atom": 0.44, "unenhanced_sommerfeld_coefficient_mJ_per_K2_per_mol_of_atoms": 1.04, "density_g_per_cm3": 9.14, "volume_Å3_per_atom": 14.53, "magnetic_order": "none", "dimensions_of_bonding": 3, "is_polar": false, "nearest_neighbours_Å": {"Mo–Mo": 2.61, "Ru–Al": 2.61}, "neighbours": {"Mo": "6 Mo (4 at 2.61 and 2 at 3.11 Å), 4 Ru (2 at 2.69 and 2 at 3.08 Å) and 4 Al (2 at 2.74 and 2 at 3.03 Å)", "Ru": "4 Al at 2.61 Å, 8 Mo (4 at 2.69 and 4 at 3.08 Å) and 2 Ru at 3.11 Å", "Al": "4 Ru at 2.61 Å, 8 Mo (4 at 2.74 and 4 at 3.03 Å) and 2 Al at 3.11 Å"}, "lowest_mixture_of_other_formulas": [{"formula": "MoRu4Al3", "space_group": "P4/mmm", "share_of_atoms": 0.5, "formation_energy_eV_per_atom": -0.634, "structure_is_from": "Alexandria"}, {"formula": "Mo3Al", "space_group": "Pm-3n", "share_of_atoms": 0.25, "formation_energy_eV_per_atom": -0.257, "structure_is_from": "the Materials Project"}, {"formula": "Mo", "share_of_atoms": 0.25}], "energy_above_that_mixture_meV_per_atom": 65}, "notes_on_the_results": {"notes": ["No lower state came from starting with parallel spins."]}, "run_times": {"relaxation_and_ground_state": ["The learned potential PET-MAD, first guess at the structure, which DFT may not use (4 atoms): 9 s on 4 vCPUs (AMD EPYC).", "r²SCAN single point, 4 runs (4 atoms): from 6 s (560 k-points, light settings) to 9 s (560 k-points, spin-polarised, light settings) on 4 vCPUs (AMD EPYC), summing to 30 s.", "r²SCAN relaxation (4 atoms, 576 k-points, 6 steps): 13 s on 4 vCPUs (AMD EPYC).", "r²SCAN relaxation (4 atoms, 3,888 k-points, 6 steps): 14 s on 16 vCPUs (AMD EPYC).", "r²SCAN single point with band energies (4 atoms, 960 k-points, bands at 598 k-points): 16 s on 4 vCPUs (AMD EPYC).", "Together these used 8.3 vCPU-minutes."]}}